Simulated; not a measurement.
{"material": "amorphous Sb₂₂Ge₁₂S₅₃Se₁₃", "nominal_atomic_percent": {"Ge": 12.0, "S": 53.0, "Sb": 22.0, "Se": 13.0}, "how_its_cells_were_made": "A learned potential (a NEP) cooled 6 melts of about 100 atoms (starting temperature 1200 K) at 0.7 K/ps, under 0.3 GPa, and another, PET-MAD, annealed them. VASP, in r²SCAN+rVV10 without spin, then relaxed each glass's atoms and volume at 0 K. The melts were cooled under a load, which was chosen to bring six trial glasses near their measured densities. So fast a quench leaves more disorder than a real glass has, and the composition may really crystallise or unmix.", "cell": "Number 6 of 6. One cell's values scatter about the glass's.", "atoms_in_the_cell": {"Ge": 12, "S": 53, "Sb": 22, "Se": 13}, "structure": {"method": "A learned potential's quench, last relaxed in r²SCAN+rVV10 by our DFT code.", "cubic_cell_side_angstrom": 14.15, "positions_angstrom": {"Ge": [[1.84, 11.54, 1.72], [10.2, 7.02, 12.7], [3.67, 8.66, 5.54], [1.43, 8.06, 0.55], [10.41, 7.07, 6.14], [10.85, 10.35, 5.02], [7.17, 5.56, 11.38], [13.69, 12.23, 4.12], [6.97, 0.89, 6.02], [2.1, 8.48, 8.61], [2.43, 14.0, 8.19], [1.22, 11.43, 10.02]], "S": [[9.46, 3.84, 9.05], [5.56, 6.17, 3.32], [3.6, 7.75, 0.92], [0.43, 4.58, 10.73], [0.33, 12.07, 11.93], [0.99, 7.46, 12.59], [10.07, 4.97, 5.56], [7.45, 12.84, 6.29], [13.06, 13.62, 2.49], [5.01, 10.31, 4.86], [11.28, 12.18, 10.48], [8.81, 7.27, 7.68], [12.88, 10.14, 4.12], [6.71, 0.09, 9.37], [12.47, 2.61, 13.62], [3.76, 8.57, 10.1], [12.98, 13.42, 5.84], [11.63, 3.0, 1.29], [2.48, 9.9, 6.95], [1.72, 1.89, 7.85], [10.84, 10.46, 7.25], [5.82, 5.36, 13.15], [13.69, 0.79, 9.97], [11.47, 8.85, 12.52], [3.18, 13.82, 10.37], [1.81, 13.58, 0.86], [0.73, 12.53, 8.17], [0.21, 6.63, 1.71], [10.28, 6.53, 0.65], [8.18, 1.12, 1.73], [2.11, 0.93, 4.22], [1.72, 11.65, 3.93], [1.79, 6.37, 7.97], [5.58, 0.91, 4.31], [4.71, 7.05, 6.7], [4.21, 2.56, 11.55], [3.45, 11.76, 10.39], [6.7, 12.16, 2.61], [3.96, 13.44, 6.73], [8.03, 11.11, 9.4], [8.29, 7.49, 11.61], [11.26, 5.49, 11.48], [9.84, 12.11, 4.15], [12.83, 2.73, 4.56], [8.22, 4.52, 2.05], [2.16, 7.79, 4.2], [0.5, 10.11, 0.67], [3.96, 11.08, 1.08], [1.77, 4.28, 5.09], [2.25, 4.2, 13.94], [9.91, 8.41, 4.39], [8.5, 2.26, 5.21], [5.7, 4.53, 4.51]], "Sb": [[3.21, 2.36, 5.89], [6.89, 2.72, 3.15], [0.81, 2.81, 3.36], [5.9, 2.05, 13.29], [11.3, 9.02, 0.88], [9.23, 2.98, 0.49], [9.13, 12.18, 1.73], [11.67, 0.61, 4.19], [3.6, 4.88, 11.99], [5.75, 9.94, 2.56], [0.82, 0.29, 12.03], [9.61, 12.43, 8.19], [4.34, 13.69, 1.52], [9.73, 11.21, 12.27], [5.87, 12.21, 8.15], [13.58, 5.95, 8.53], [12.74, 3.05, 10.18], [5.74, 8.18, 8.63], [8.14, 4.9, 7.13], [10.76, 0.32, 11.33], [0.1, 5.36, 13.5], [3.1, 6.03, 2.7]], "Se": [[12.72, 7.5, 6.59], [11.54, 11.7, 14.14], [0.23, 9.32, 9.77], [13.0, 3.68, 7.66], [8.68, 13.69, 12.61], [6.09, 1.77, 8.09], [5.24, 13.68, 13.27], [8.22, 3.45, 10.83], [8.77, 9.7, 1.05], [4.71, 2.6, 1.4], [12.36, 0.31, 13.49], [5.92, 5.67, 9.35], [11.45, 6.79, 9.71]]}}, "density": {"method": "The volume that VASP's r²SCAN+rVV10 gave after the learned potential's quench.", "known_error": "It was about 4% under the measured density in 32 chalcogenide glasses and films.", "g_per_cm3": 3.68}, "thermal_conductivity": {"method": "Calculated by the harmonic theory of Allen and Feldman, in r²SCAN+rVV10 without spin, by our plane-wave PAW DFT code. That relaxed the cell's atoms again at its volume, to 0.003 eV/Å, and found its force constants by perturbation theory, at 300 eV and Γ. They were interpolated to 4×4×4 wavevectors, with the long-ranged forces of the Born charges. A mode's diffusivity sums its couplings to the others by the heat flux, and we gave that sum's delta function a Gaussian's standard deviation of 0.51 meV, which is four spacings of the lower half of the modes. The modes have Bose–Einstein statistics, and the structure is frozen at every temperature. Anharmonicity, the long free paths of sound waves, any electrons' heat and a film's interfaces are left out.", "known_error": "It usually reads low, and it failed its check on changes. For about 35 chalcogenide glasses and films at room temperature, it gave a median of about 0.75 of the measured value, and 0.6 to 1.15 for eight in ten. Most bulk selenides read about 0.7, as did Ge₂Sb₂Te₅, the best-measured film, while one laboratory's films and two Te-rich glasses mostly read high. It followed the changes among bulk Ge–Ga–Se glasses, but among like tellurides it did worse than assuming none. Other temperatures are unchecked, and many such glasses soften or crystallise below 600 K.", "cautions": ["Some of these results are doubtful; see the notes after them."], "at_300_k_w_per_m_k": 0.182, "along_x_y_and_z_at_300_k_w_per_m_k": [0.179, 0.189, 0.177], "by_temperature_w_per_m_k": {"100 K": 0.155, "150 K": 0.169, "200 K": 0.176, "250 K": 0.18, "300 K": 0.182, "400 K": 0.184, "500 K": 0.185, "600 K": 0.186}, "notes_on_the_results": {"cautions": ["In this cell, some interpolated modes away from Γ are imaginary, and are left out."]}}, "dielectric_response": {"method": "Perturbation theory in r²SCAN+rVV10 by our DFT code, on one shifted k-point, with the ions' part from the harmonic modes at Γ. One soft mode can dominate that part in a cell.", "known_error": "These weren't checked against measurements, and defect levels in a quenched cell's gap can inflate them. In 99 chalcogenide cells the electronic constant was a median 6% above that of a method in VASP, and the static one 9%.", "electronic_dielectric_constant": 6.72, "static_dielectric_constant": 17.6, "mean_born_charges_e": {"Ge": 2.75, "S": -1.58, "Sb": 3.01, "Se": -1.2}}, "run_times": ["r²SCAN+rVV10 relaxation, perturbation theory with a field and Allen–Feldman sums in our DFT code (100 atoms): 594 s on 16 vCPUs (AMD EPYC)."]}